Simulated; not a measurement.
{"formula": "Ga7AlAs8", "space_group": "F-43m", "property": "a dopant's or impurity's charge states, levels and formation energy", "of": {"defect": "O on As's site", "site": ["As", "16e", 0.3751, 0.3751, 0.3751]}, "series": ["Guests on As's site in Ga7AlAs8 (F-43m)", "O on As's site in different crystals"], "results": {"r²SCAN": {"method": {"name": "r²SCAN supercell at one k-point, searched from several starting structures in PBEsol, corrected for its size, and set against HSE06's band edges, with the energies of the states that are stable or nearly so from a larger supercell of 128 atoms at four k-points", "program": "VASP 6.6.1 for the supercells and the alignment of the band edges, and our DFT code for the host's permittivities, gap in HSE06 and competing phases, with our own scripts for the search, the relaxations and the size correction", "known_error": "As it's run here, 16 levels of single donors were 0.12 eV from measured ones on average, or 39% of their mean depth. It gave no value for 4 more, which may be the harder ones. The tests of the method as it's run here weren't blind: the calculation, and our rules for which values count, were refined after results on those cases had been seen, though nothing was fitted to them. With earlier builds and no larger supercell, a blind test missed our pass mark on 20 donors, whose depths were 0.15 eV from measured ones on average (75% of the mean depth). Formation energies were checked only for 8 interstitial 3d metals in Si, and were 0.43 eV (16%) from measured ones on average, and mostly too low.", "formation_energies": "They are VASP's, all raised by 0.07 eV, which is our DFT code's difference from it on single points at a charge of +1, each with its own elements. That is because VASP's PAW files here are lighter."}, "values": {"host_band_gap_in_HSE06_eV": 1.48, "stable_charges": [1, -1], "further_charges_may_be_stable": true, "transition_levels": [{"charges": "+1/-1", "above_valence_band_eV": 0.89, "below_conduction_band_eV": 0.59}], "formation_energy_with_fermi_level_at_valence_band_top_eV": {"+1": 2.84, "0": 3.76, "-1": 4.62}, "formation_energy_with_fermi_level_in_mid_gap_eV": 3.58, "growth_for_these_energies": {"favours_the_defect": "most", "chemical_potentials_from_elements_at_0_K_eV": {"O": -5.28, "As": -0.9}, "in_equilibrium_with": ["elemental Ga", "solid GaAs from the Materials Project", "solid AlAs from the Materials Project", "solid Al₂O₃ from the Materials Project"]}, "capture_of_a_carrier": {"check_of_the_relaxation_energy": {"method": "r²SCAN in VASP, on its own structures, corrected for each cell's size", "in_the_first_supercell_at_one_k_point_eV": 0.69, "in_128_atoms_with_four_k_points_eV": 0.66, "note": "With those four the defect's level is a partly filled band, which can hide a real Jahn–Teller distortion, so that cell's value may itself be too low.", "doubt": "With the atoms held in the first supercell, that method's carrier may be mixed with its band, so that value isn't settled."}, "charge_before": -1, "captures": "hole", "zero_phonon_line_eV": 0.86, "relaxation_energy_eV": null, "mean_phonon_energy_meV": null, "huang_rhys_factor": null, "classical_barrier_to_nonradiative_capture_eV": null, "emission_peak_if_radiative_eV": null, "emission_width_at_300_K_eV": null}}, "bader_charges": {"method": "Bader's partition of r²SCAN's density in our DFT code, on VASP's structures and spins, in units of e. They are usually much smaller than formal charges.", "by_the_cell's_charge": {"+1": {"guest": -1.47, "atom_that_it_replaces": -1.11, "nearest_neighbours": [{"element": "Ga", "count": 2, "mean_charge": 1.0, "in_the_perfect_crystal": 0.77}, {"element": "Al", "count": 1, "mean_charge": 2.22, "in_the_perfect_crystal": 2.1}]}, "−1": {"guest": -1.51, "atom_that_it_replaces": -1.11, "nearest_neighbours": [{"element": "Ga", "count": 1, "mean_charge": 1.05, "in_the_perfect_crystal": 0.77}, {"element": "Al", "count": 1, "mean_charge": 2.24, "in_the_perfect_crystal": 2.1}]}}}, "second_code": {"method": "Our DFT code repeated the stable states in r²SCAN as single points on VASP's structures and spins, with its own PAW files and its own energies of the elements. It then searched each for a lower electronic state, with the spin free and the atoms held. The structures, the band edges, any change in a larger supercell and any hydrogen-like estimate are taken from the first calculation, so those aren't checked.", "levels_above_valence_band": {"(+1/−1)": {"VASP_eV": 0.89, "dft_eV": 0.89, "difference_as_percent_of_the_gap": 0.3}}, "formation_energy_from_the_elements_in_mid_gap": {"VASP_eV": -0.86, "dft_eV": -0.79, "difference_as_percent": 7.7}, "search_by_charge": {"+1": "It found no state more than 0.05 eV lower.", "−1": "It found no state more than 0.05 eV lower."}}, "g0w0": {"method": "Our DFT code ran G₀W₀ from r²SCAN, without spin–orbit coupling, on the host's own cell, with a k-mesh of 2×2×2, and on the defect's closed shells, with the supercell's 64 sites and one k-point. A closed shell's quasiparticle gives the level with the atoms held, and our own code corrects that for the cell's size, taking its charge as a point. VASP's energy of the relaxation that follows is added where an electron leaves, and subtracted where one arrives. A level that takes several electrons at once is the mean of its steps. These levels weren't converged in the cell's size or checked against measurements, and a d or f level can depend strongly on the functional from which G₀W₀ starts.", "host's_gap_eV": 1.54, "levels": {"(+1/−1)": {"r²SCAN's_level_as_percent_of_HSE06's_gap": 60, "G₀W₀'s_level_above_its_valence_band_eV": 1.0, "as_percent_of_its_gap": 65, "steps": [{"from_charge": 1, "to_charge": 0, "G₀W₀'s_level_with_the_atoms_held_eV": 1.42, "r²SCAN's_relaxation_energy_eV": 0.29, "change_in_a_larger_supercell_eV": -0.04}, {"from_charge": -1, "to_charge": 0, "G₀W₀'s_level_with_the_atoms_held_eV": 0.27, "r²SCAN's_relaxation_energy_eV": 0.69, "change_in_a_larger_supercell_eV": -0.05, "doubt": "With the atoms held in the first supercell, the carrier may be mixed with its band, so this relaxation energy isn't settled, and the level is less sure."}]}}}}, "HSE06": {"method": {"name": "HSE06 supercell at one k-point, with the atoms relaxed from where r²SCAN left them after a search in PBEsol, and corrected for its size, with r²SCAN's changes of energy in a larger supercell of 128 atoms at four k-points", "program": "Our DFT code, after the semilocal runs in VASP 6.6.1, with our own scripts for the search, the relaxations and the size correction", "known_error": "As it's run here, 19 levels of single donors were 0.10 eV from measured ones on average, or 32% of their mean depth. It gave no value for 1 more, which may be the harder ones. The tests of the method as it's run here weren't blind: the calculation, and our rules for which values count, were refined after results on those cases had been seen, though nothing was fitted to them. With an earlier build of VASP, no larger supercell and the atoms held, a blind test missed our pass mark on 20 donors, whose depths were 0.13 eV from measured ones on average (59% of the mean depth)."}, "values": {"host_band_gap_eV": 1.48, "stable_charges": [1, -1], "further_charges_may_be_stable": true, "transition_levels": [{"charges": "+1/-1", "above_valence_band_eV": 0.96, "below_conduction_band_eV": 0.52}]}}, "DD-RSH-CAM": {"method": {"name": "DD-RSH-CAM supercell at one k-point, with the atoms relaxed from where r²SCAN left them after a search in PBEsol, and corrected for its size, with r²SCAN's changes of energy in a larger supercell of 128 atoms at four k-points", "program": "Our DFT code, after the semilocal runs in VASP 6.6.1, with our own scripts for the search, the relaxations and the size correction", "known_error": "As it's run here, 20 levels of single donors were 0.15 eV from measured ones on average, or 50% of their mean depth, and mostly too deep. The tests of the method as it's run here weren't blind: the calculation, and our rules for which values count, were refined after results on those cases had been seen, though nothing was fitted to them. With an earlier build of VASP, no larger supercell and the atoms held, a blind test missed our pass mark on 17 donors, whose depths were 0.19 eV from measured ones on average (79% of the mean depth)."}, "values": {"host_band_gap_eV": 1.71, "stable_charges": [1, -1], "further_charges_may_be_stable": true, "transition_levels": [{"charges": "+1/-1", "above_valence_band_eV": 0.94, "below_conduction_band_eV": 0.76}]}}}, "agreement": "The functionals r²SCAN, HSE06 and DD-RSH-CAM agree that this defect can turn positive (a donor level) or negative (an acceptor level), and that it is stable at a charge of +1 and −1. A level counts here however deep it is, and needn't dope the crystal. Further charges may be stable in each. The one level that can be compared is (+1/−1): r²SCAN, HSE06 and DD-RSH-CAM put it 60%, 65% and 55% of the way up their gaps, and differ by 10% of the gap. These results aren't independent: the hybrids start from r²SCAN's structures and spins, or from each other's, and try no other charge, and r²SCAN takes HSE06's band edges.", "formation_energy_from_the_elements_in_mid_gap": {"about": "The guest comes from its element at 0 K, and any atom that it replaces returns to its own, so no compound limits their chemical potentials. The Fermi level is in the middle of HSE06's gap, and each method has its own lowest charge there. The elements have r²SCAN's structures and magnetic orders in each method, but for weak moments and moves worth under 0.05 eV, and any change that r²SCAN found in a larger supercell is added in each. Unless it's noted otherwise, the r²SCAN and rev-vdW-DF2 values are VASP's, shifted by our DFT code's difference from it on single points in r²SCAN. The HSE06 value comes from the same code and supercells as its levels, with no dispersion forces. The rev-vdW-DF2 value comes from single points in VASP on r²SCAN's structures and spins, at each charge within 0.5 eV of the lowest in r²SCAN. HSE06's and rev-vdW-DF2's formation energies haven't been checked against measurements.", "r²SCAN": {"program": "VASP, shifted towards our DFT code", "charge": 1, "energy_eV": -0.79}, "HSE06": {"program": "our DFT code", "charge": 1, "energy_eV": -0.68, "by_charge_with_fermi_level_at_valence_band_top_eV": {"+1": -1.42, "−1": 0.51}}, "rev-vdW-DF2": {"program": "VASP, shifted towards our DFT code", "charge": 1, "energy_eV": -1.21}, "agreement": {"on_the_sign": "they agree", "spread_eV": 0.53, "spread_as_percent_of_the_mean_size": 59}}, "explaining_quantities": {"about": "These are for the first supercell, and the charges that came out stable, except those whose energy is only an estimate. Each functional relaxes from the last one's structure, and stops once it's predicted to gain under 8 meV more (16 in r²SCAN, after its first step), so distances may be a few hundredths of an Å off its own minimum, or still the last one's. One k-point can split bonds that should be equal, by as much as 6% for a soft centre in a narrow gap, and so a splitting of that size doesn't show a real distortion. A guest's move off its site may be false too. Orbitals are Kohn–Sham ones at the supercell's one k-point, which misses the band edges, and count from that functional's own valence-band top with no correction for the cell's charge, so they aren't transition levels. The nearest atoms needn't all be bonded.", "host_band_edges_on_r²SCAN's_structure_with_the_mean_potentials_aligned": {"r²SCAN": {"valence_band_top_eV": 0.0, "conduction_band_bottom_eV": 1.06}, "HSE06": {"valence_band_top_eV": -0.17, "conduction_band_bottom_eV": 1.31}}, "host_static_permittivity_in_r²SCAN_principal_values": [13.1, 13.1, 13.1], "r²SCAN": {"moments_and_shares": "within VASP's atomic spheres", "nearest_atoms_of_the_replaced_atom_Å": {"Al": [2.45], "Ga": [2.45, 2.45, 2.45]}, "by_charge": {"+1": {"no_atom_moved_in_this_functional": true, "nearest_atoms_Å": {"Al": [1.85], "Ga": [2.08, 2.08, 3.44]}, "guest_off_its_site_Å": 0.51, "largest_move_of_a_host_atom_Å": 0.48, "the_cell's_moment_μB": 0, "highest_filled_orbital": {"eV": -0.24, "percent_on_the_guest": 0}, "lowest_empty_orbital": {"eV": 1.16, "percent_on_the_guest": 5}}, "-1": {"nearest_atoms_Å": {"Al": [1.78], "Ga": [1.96, 2.22, 2.99]}, "guest_off_its_site_Å": 0.83, "largest_move_of_a_host_atom_Å": 0.86, "the_cell's_moment_μB": 0, "highest_filled_orbital": {"eV": -0.01, "percent_on_the_guest": 6}, "lowest_empty_orbital": {"eV": 1.59, "percent_on_the_guest": 1}}}}, "HSE06": {"moments_and_shares": "Hirshfeld's and Voronoi's, in our DFT code", "nearest_atoms_of_the_replaced_atom_Å": {"Al": [2.45], "Ga": [2.45, 2.45, 2.45]}, "by_charge": {"+1": {"nearest_atoms_Å": {"Al": [1.84], "Ga": [2.08, 2.08, 3.48]}, "guest_off_its_site_Å": 0.52, "largest_move_of_a_host_atom_Å": 0.51, "the_cell's_moment_μB": 0, "highest_filled_orbital": {"eV": -0.28, "percent_on_the_guest": 0}, "lowest_empty_orbital": {"eV": 1.58, "percent_on_the_guest": 8}}, "-1": {"nearest_atoms_Å": {"Al": [1.78], "Ga": [1.94, 2.23, 3.02]}, "guest_off_its_site_Å": 0.85, "largest_move_of_a_host_atom_Å": 0.89, "the_cell's_moment_μB": 0, "highest_filled_orbital": {"eV": -0.03, "percent_on_the_guest": 4}, "lowest_empty_orbital": {"eV": 2.0, "percent_on_the_guest": 1}}}}, "DD-RSH-CAM": {"moments_and_shares": "Hirshfeld's and Voronoi's, in our DFT code", "nearest_atoms_of_the_replaced_atom_Å": {"Al": [2.44], "Ga": [2.46, 2.46, 2.46]}, "by_charge": {"+1": {"nearest_atoms_Å": {"Al": [1.83], "Ga": [2.07, 2.07, 3.46]}, "guest_off_its_site_Å": 0.51, "largest_move_of_a_host_atom_Å": 0.49, "the_cell's_moment_μB": 0, "highest_filled_orbital": {"eV": -0.26, "percent_on_the_guest": 0}, "lowest_empty_orbital": {"eV": 1.59, "percent_on_the_guest": 8}}, "-1": {"nearest_atoms_Å": {"Al": [1.76], "Ga": [1.93, 2.21, 3.0]}, "guest_off_its_site_Å": 0.84, "largest_move_of_a_host_atom_Å": 0.88, "the_cell's_moment_μB": 0, "highest_filled_orbital": {"eV": -0.02, "percent_on_the_guest": 4}, "lowest_empty_orbital": {"eV": 2.1, "percent_on_the_guest": 2}}}}}, "structure": {"host": {"relaxed_in": "r²SCAN", "relaxed_by": "our DFT code", "cell": {"a": 11.34}, "sites": [["Ga", "4a", 0, 0, 0], ["Ga", "24g", 0.0002, 0.25, 0.25], ["Al", "4b", 0.5, 0.5, 0.5], ["As", "16e", 0.3751, 0.3751, 0.3751], ["As", "16e", 0.875, 0.875, 0.875]], "starting_structure": "an ordered model of a disordered alloy, made by putting other elements into a structure from the Materials Project or the Crystallography Open Database and relaxing it with the learned potential PET-OMat"}, "defect_in_r²SCAN": {"supercell_vectors_Å": [[0.0, 11.34, 0.0], [-11.34, 0.0, 0.0], [0.0, 0.0, 11.34]], "the_16_nearest_atoms_from_the_guest_by_charge_Å": {"+1": [["Al", 1.29, 0.93, 0.93], ["Ga", -1.07, -1.46, 1.02], ["Ga", -1.06, 1.03, -1.46], ["Ga", 1.96, -1.99, -2.01], ["As", 0.23, 2.51, 2.5], ["As", -2.57, -0.25, 2.52], ["As", -2.58, 2.53, -0.26], ["As", 2.95, 2.42, -0.26], ["As", 2.96, -0.28, 2.41], ["As", 0.26, -3.04, 2.45], ["As", 0.25, 2.46, -3.06], ["As", -2.49, -0.29, -3.05], ["As", -2.5, -3.04, -0.29], ["Ga", -1.18, 1.16, 3.97], ["Ga", -1.19, 3.98, 1.15], ["Ga", -4.04, 1.13, 1.12]], "-1": [["Al", 0.99, 1.31, 0.7], ["Ga", -1.44, -1.11, 0.74], ["Ga", 0.57, -0.63, -2.04], ["Ga", -1.34, 1.27, -2.35], ["As", 2.62, 0.16, 2.1], ["As", -0.18, -2.67, 2.11], ["As", 2.4, -2.45, -0.86], ["As", -0.25, 2.98, 2.05], ["As", -3.04, 0.21, 2.07], ["As", 2.45, 2.88, -0.7], ["Ga", 1.21, -1.24, 3.54], ["As", -2.95, -2.53, -0.74], ["As", -2.91, 2.86, -0.89], ["Ga", 3.96, -1.24, 0.61], ["Ga", -1.66, 1.64, 3.52], ["Ga", 1.22, -4.02, 0.6]]}}}, "notes": {"on all the methods": ["Charges from +1 to −1 were calculated, in a supercell of 64 atoms whose images lie 11.3 Å apart. There, at one mean-value k-point, away from Γ, VASP relaxed 58 defect structures with PBEsol, and then, with r²SCAN, the best at each charge that the defect held. A relaxation stops, often at its first step in the second functional, once it is predicted to gain under 4 meV more in the first or 8 meV in the second (16 after its first step), and that gain is counted. One that runs out of steps may have up to 50 meV left. The size correction (after Kumagai and Oba) uses a static permittivity of 13.1. Of the structures in PBEsol, 28 began from random distortions on the reported site, at charges of +1, 0 and −1. Where PBEsol left other forms near the best there, the lowest few were relaxed in r²SCAN too. Last, four in PBEsol began from the best structure of a nearby charge. That stage found no clearly lower state that is counted. Since the first supercell's size can decide between close structures, one more of them, at a charge of −1, was relaxed in r²SCAN in a larger one too. No clearly lower state came of that. Each of two sites of As had its own search through the charges. The numbers here are for the site As1, on which the defect costs least in r²SCAN, to within 0.05 eV, at a charge of −1.", "The levels on the other site are only for information, and are from r²SCAN's energies in the first supercell, counted from HSE06's valence-band top. On As2 it costs 0.53 eV more in mid-gap, and has (+1/−1) at 1.06 eV.", "Only the nearest neighbours are listed, so longer bonds may be left out.", "An element's sites are numbered in the order in which the structure lists them.", "Every value leaves out spin–orbit coupling, which in r²SCAN narrows the host's gap by 0.10 eV (10%).", "The host was relaxed with its symmetry kept. On a coarser k-mesh that both codes took, VASP's gap with the supercell's PAW files differs from our DFT code's in HSE06 by −0.015 eV (−1.0%), and in DD-RSH-CAM by −0.066 eV (−3.8%). The conduction-band bottom is set by our DFT code's gap, so depths below it from VASP's cells would change by as much against VASP's own.", "DD-RSH-CAM's share of exact exchange comes from the electronic permittivity in r²SCAN, and wasn't made self-consistent. Fitted to the screening in the random-phase approximation on r²SCAN's bands, its inverse range is 1.20 Å⁻¹.", "The search can still miss a lower structure. In 91 settled defects of a random sample, twelve further random starting structures at each charge that they held lowered the least energy at some Fermi level by over 0.1 eV in 11, in r²SCAN's first supercell. The median of those falls was 0.4 eV (17% of the gap), and the largest 1.9 eV. Counting unstable charges too, 27 of 424 states fell by over 0.1 eV. This record's values include no such further random structures.", "To scale any error here, 0.1 eV is 6.7% of this crystal's gap in HSE06. The tests and other runs of ours that the methods' notes cite mostly used earlier builds of the programs."], "on r²SCAN": ["Aligned by the mean electrostatic potential, HSE06's valence-band top lies 0.17 eV below r²SCAN's, and its conduction-band bottom 0.25 eV above r²SCAN's, whose gap is 1.06 eV with the supercell's settings. Unless it is said below, a deep level stays put while those edges move, so its depth changes by that edge's shift.", "With r²SCAN, VASP also relaxed the states that are stable or nearly so in a larger supercell, of 128 atoms whose images lie 16.0 Å apart, and corrected them likewise. That changed their energies by +0.05 eV at +1, 0.00 eV at 0 and −0.05 eV at −1. In that cell they and the perfect crystal were last relaxed with four k-points in place of one, which by itself changed their energies by up to 0.06 eV. The results include those changes, while the structures and the relaxation that follows a capture are the first cell's. Any other charge takes the change of the nearest one that was repeated. Counting from the valence-band top, the first cell alone gave (+1/−1) at 0.94 eV.", "The level (+1/−1) takes more than one electron at once, but there the charge 0 lies 0.03 eV higher, so near that a negative U isn't shown.", "At a charge of +1, it has 1 Al at 1.85 Å and 2 Ga at 2.08 Å, where As had 3 Ga at 2.45 Å and 1 Al at 2.45 Å (of which 1 Ga is now 3.44 Å away), and lies 0.5 Å off the site. At a charge of −1, it has 1 Al at 1.78 Å and 2 Ga at 1.96 to 2.22 Å, where As had 3 Ga at 2.45 Å and 1 Al at 2.45 Å (of which 1 Ga is now 2.99 Å away), and lies 0.8 Å off the site, and one Ga atom has moved 0.9 Å towards the defect's site.", "These energies put the crystal 2 meV per atom above its competing phases of other formulas, which is within the functional's error, so it is taken as level with them, which narrows the chemical potentials' range or fixes them.", "At a charge of −1 the defect can capture a hole from the valence-band top, which frees 0.86 eV. The atoms then move, by 8.9 amu^½ Å in mass-weighted distance. Any error in HSE06's gap passes into these energies. This capture is at the level (0/−1), 0.86 eV above the valence-band top and 0.62 eV below the conduction-band bottom. That isn't among the levels above, since the state at a charge of 0 misses being stable by 0.03 eV where it comes nearest. In that state, with one unpaired electron and 40% of the atoms' spin on one Ga, it has 1 Al at 1.84 Å and 2 Ga at 2.06 to 2.08 Å, where As had 3 Ga at 2.45 Å and 1 Al at 2.45 Å (of which 1 Ga is now 3.01 Å away), and lies 0.6 Å off the site. With the atoms held, the captured hole's level lies near its band as the supercell's own run has that, which needn't be at the edge from which these energies count. So it may be mixed with that band's states, which would weaken the forces, and the relaxation energy, the phonons' energy, the Huang–Rhys factor, the barrier and any emission aren't settled. In our tests of an earlier version of this method in GaN, emission peaks were 0.15 to 0.9 eV too low, or 4 to 26% of its gap.", "O₂ is taken as no richer than at 1000 K and 1 bar, and all else is at 0 K.", "The chemical potentials rest on energies at 0 K in r²SCAN, by our DFT code, of the elements, the host and any competing phases, each relaxed within its symmetry and searched for lower magnetic states in small cells. Those phases were picked from lists of known and predicted crystals by earlier calculations and learned potentials' estimates, so one may have been missed. Unmeasured cells that seem to be only the host with a little of the guest weren't counted."], "on HSE06": ["Our DFT code then relaxed the perfect cell and three of the defect's structures in HSE06, on the same lattice. The perfect cell's atoms hardly moved. The valence-band top and the gap of 1.48 eV are HSE06's by our DFT code for the crystal's own cell, whose atoms were relaxed likewise, but on a k-mesh and with its symmetry kept. That hardly changed the gap.", "At each structure's end our DFT code searched for a lower electronic state, with the net spin free. The atoms were held in that search, so it can miss a state that is lower only once they have moved. For the states that count it found none more than 0.03 eV lower.", "With r²SCAN, VASP also relaxed the states that are stable or nearly so in a larger supercell, of 128 atoms whose images lie 16.0 Å apart, and corrected them likewise. That changed their energies by +0.05 eV at +1, 0.00 eV at 0 and −0.05 eV at −1. In that cell they and the perfect crystal were last relaxed with four k-points in place of one, which by itself changed their energies by up to 0.06 eV. HSE06 wasn't run in that cell, and its energies at those charges are given the same changes. Any other charge takes the change of the nearest one that was repeated.", "As the Fermi level rises through the gap, the defect's charge goes from +1 to −1. (+1/−1) lies 0.96 eV above the valence-band top and 0.52 eV below the conduction-band bottom. It takes more than one electron at once, but there the charge 0 lies 0.08 eV higher, so near that a negative U isn't shown.", "Counting from the valence-band top, the study from r²SCAN's energies, in the same gap, has (+1/−1) at 0.89 eV.", "At a charge of +1, it has 1 Al at 1.84 Å and 2 Ga at 2.08 Å, where As had 3 Ga at 2.45 Å and 1 Al at 2.45 Å (of which 1 Ga is now 3.48 Å away), and lies 0.5 Å off the site. At a charge of −1, it has 1 Al at 1.78 Å and 2 Ga at 1.94 to 2.23 Å, where As had 3 Ga at 2.45 Å and 1 Al at 2.45 Å (of which 1 Ga is now 3.02 Å away), and lies 0.8 Å off the site, and one Ga atom has moved 0.9 Å towards the defect's site.", "The defect's own relaxation in HSE06 gained 0.01 eV at +1, 0.01 eV at 0 and 0.02 eV at −1.", "The following capture's numbers are only for information, and aren't settled, since one of its two states isn't counted as stable. At a charge of −1 the defect can capture a hole from the valence-band top, which frees 0.88 eV. The atoms then move, by 9.3 amu^½ Å in mass-weighted distance, and give 0.80 eV to phonons, so the emission peaks at 0.08 eV. By the forces that set off that motion, the phonons' mean energy is 11 meV, and so the Huang–Rhys factor is 74. That makes the band 0.22 eV wide at half its height in the cold, and 0.48 eV at 300 K. The two states' parabolas cross 0.00 eV up, which is the classical barrier to capture without light. Any error in HSE06's gap passes into these energies. This capture is at the level (0/−1), 0.88 eV above the valence-band top and 0.60 eV below the conduction-band bottom. That isn't among the levels above, since the state at a charge of 0 misses being stable by 0.08 eV where it comes nearest. In that state, with one unpaired electron and 34% of the atoms' spin on one Ga, it has 1 Al at 1.84 Å and 2 Ga at 2.05 to 2.08 Å, where As had 3 Ga at 2.45 Å and 1 Al at 2.45 Å (of which 1 Ga is now 3.04 Å away), and lies 0.6 Å off the site."], "on DD-RSH-CAM": ["Our DFT code then relaxed the perfect cell and three of the defect's structures in DD-RSH-CAM, on the same lattice. The perfect cell's atoms moved by up to 0.01 Å, which gained 0.00 eV, and the defect's structures were given the same moves beforehand. The valence-band top and the gap of 1.71 eV are DD-RSH-CAM's by our DFT code for the crystal's own cell, whose atoms were relaxed likewise, but on a k-mesh and with its symmetry kept. That hardly changed the gap. DD-RSH-CAM's share of exact exchange falls from 100% at short range to 9% at long range, which is the inverse of the crystal's electronic permittivity, and is half way between at 0.4 Å.", "At each structure's end our DFT code searched for a lower electronic state, with the net spin free. The atoms were held in that search, so it can miss a state that is lower only once they have moved. For the states that count it found none more than 0.03 eV lower.", "With r²SCAN, VASP also relaxed the states that are stable or nearly so in a larger supercell, of 128 atoms whose images lie 16.0 Å apart, and corrected them likewise. That changed their energies by +0.05 eV at +1, 0.00 eV at 0 and −0.05 eV at −1. In that cell they and the perfect crystal were last relaxed with four k-points in place of one, which by itself changed their energies by up to 0.06 eV. DD-RSH-CAM wasn't run in that cell, and its energies at those charges are given the same changes. Any other charge takes the change of the nearest one that was repeated.", "As the Fermi level rises through the gap, the defect's charge goes from +1 to −1. (+1/−1) lies 0.94 eV above the valence-band top and 0.76 eV below the conduction-band bottom. It takes more than one electron at once, but there the charge 0 lies 0.08 eV higher, so near that a negative U isn't shown.", "Counting from the valence-band top, the study from r²SCAN's energies, in HSE06's gap of 1.5 eV, has (+1/−1) at 0.89 eV. That puts (+1/−1) 0.59 eV below HSE06's conduction-band bottom.", "At a charge of +1, it has 1 Al at 1.83 Å and 2 Ga at 2.07 Å, where As had 1 Al at 2.44 Å and 3 Ga at 2.46 Å (of which 1 Ga is now 3.46 Å away), and lies 0.5 Å off the site. At a charge of −1, it has 1 Al at 1.76 Å and 2 Ga at 1.93 to 2.21 Å, where As had 1 Al at 2.44 Å and 3 Ga at 2.46 Å (of which 1 Ga is now 3.00 Å away), and lies 0.8 Å off the site, and one Ga atom has moved 0.9 Å towards the defect's site.", "The defect's own relaxation in DD-RSH-CAM gained 0.02 eV at +1, 0.04 eV at 0 and 0.04 eV at −1.", "The following capture's numbers are only for information, and aren't settled, since one of its two states isn't counted as stable. At a charge of −1 the defect can capture a hole from the valence-band top, which frees 0.86 eV. The atoms then move, by 9.1 amu^½ Å in mass-weighted distance, and give 0.72 eV to phonons, so the emission peaks at 0.15 eV. By the forces that set off that motion, the phonons' mean energy is 10 meV, and so the Huang–Rhys factor is 69. That makes the band 0.20 eV wide at half its height in the cold, and 0.46 eV at 300 K. The two states' parabolas cross 0.01 eV up, which is the classical barrier to capture without light. Any error in DD-RSH-CAM's gap passes into these energies. This capture is at the level (0/−1), 0.86 eV above the valence-band top and 0.84 eV below the conduction-band bottom. That isn't among the levels above, since the state at a charge of 0 misses being stable by 0.08 eV where it comes nearest. In that state, with one unpaired electron and 33% of the atoms' spin on one Ga, it has 1 Al at 1.82 Å and 2 Ga at 2.03 to 2.05 Å, where As had 1 Al at 2.44 Å and 3 Ga at 2.46 Å (of which 1 Ga is now 3.03 Å away), and lies 0.6 Å off the site."]}, "run_times": ["HSE06 single point, with a search for lower states, in our DFT code, 2 runs (64 atoms): 712 to 733 s each on 8 vCPUs (Intel Xeon).", "HSE06 relaxation, with a search for lower states, in our DFT code, 5 runs (64 atoms): 619 to 2,243 s each on 8 vCPUs (AMD EPYC, Intel Xeon).", "HSE06 band edges of the host in our DFT code, 2 runs (16 atoms): 36 to 78 s each on 16 vCPUs (AMD EPYC, Intel Xeon).", "HSE06 relaxation of the host's own cell in our DFT code (16 atoms): 37 s on 16 vCPUs (Intel Xeon).", "DD-RSH-CAM single point, with a search for lower states, in our DFT code, 2 runs (64 atoms): 1,677 to 2,397 s each on 8 vCPUs (Intel Xeon).", "DD-RSH-CAM relaxation, with a search for lower states, in our DFT code, 5 runs (64 atoms): 1,144 to 2,639 s each on 8 vCPUs (AMD EPYC, Intel Xeon).", "DD-RSH-CAM band edges of the host in our DFT code, 2 runs (16 atoms): 55 to 61 s each on 16 vCPUs (AMD EPYC).", "DD-RSH-CAM relaxation of the host's own cell in our DFT code (16 atoms): 61 s on 8 vCPUs (AMD EPYC).", "HSE06 single point of a reference in our DFT code, 2 runs (2 atoms): 10 to 57 s each on 8 vCPUs (AMD EPYC).", "r²SCAN single point, with a search for lower states, in our DFT code, 3 runs (64 atoms): 100 to 170 s each on 8 vCPUs (AMD EPYC, Intel Xeon).", "r²SCAN single point of a reference in our DFT code, 2 runs (2 atoms): 6 to 9 s each on 8 vCPUs (AMD EPYC).", "G₀W₀ of the host in our DFT code (16 atoms): 49 s on 16 vCPUs (Intel Xeon).", "G₀W₀ of a doped supercell in our DFT code, 2 runs (64 atoms): 105 to 168 s each on 16 vCPUs (Intel Xeon)."]}